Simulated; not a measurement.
{"formula": "DyMg2", "space_group": "P6_3/mmc", "property": "relaxed structure and formation energy", "method": {"name": "r²SCAN", "program": "our DFT code", "known_error": "On compounds of trivalent lanthanides with 4f in the core in our tests, it missed measured volumes by 1.5% and five formation enthalpies by 0.1 eV per atom on average. Its competing phases and elements may have used one too. Put on one zero, their energies agreed within 0.13 meV per atom in nine of ten, but about one magnetic run in fifty ended in another state."}, "notes": ["A learned potential took the relaxation's first steps, and DFT finished it. No distortion of lower symmetry was looked for, except any that an order of spins or orbitals brings, so the crystal may be unstable against one.", "The hull is built from a list of measured and predicted phases of these elements, in the same method. Most of those were relaxed by a learned potential and then loosely by DFT, which in a few left the potential's cell as it was.", "The states at the Fermi level are averaged over about 0.1 eV.", "A label such as Mg1 counts that element's sites, in the structure's order.", "The formation energy is relative to hcp Dy (taken without spin, though weak 5d moments would lower it by about 20 meV per atom) and hcp Mg.", "Dy is calculated as trivalent, with its 4f electrons held in the core, so their moment and levels are left out. Its PAW file is pslibrary's, regenerated with an added f projector that was set by agreement with VASP.", "Holding 4f in the core leaves false steps in formation energy from one lanthanide to the next. The energy above the hull mostly cancels these steps. A frozen 4f shell overstates the lanthanides' contraction. In our r²SCAN tests against measured cells, insulators' volumes were typically 2% too large with Pr or Nd and 1 to 2% too small with Dy to Tm, against 0.5% too large with Y, La or Lu."], "caution": "Some of these results are doubtful; see the notes after them.", "values": {"formation_energy_eV_per_atom": -0.096, "energy_above_hull_meV_per_atom": 0, "band_gap_eV": 0.0, "states_at_fermi_level_per_eV_per_atom": 0.93, "unenhanced_sommerfeld_coefficient_mJ_per_K2_per_mol_of_atoms": 2.18, "density_g_per_cm3": 4.54, "volume_Å3_per_atom": 25.76, "magnetic_order_without_4f_moments": "none", "dimensions_of_bonding": 3, "is_polar": false, "nearest_neighbours_Å": {"Mg–Mg": 2.94, "Dy–Mg": 3.52}, "neighbours": {"Dy": "12 Mg (9 at 3.52 and 3 at 3.54 Å) and 4 Dy (1 at 3.63 and 3 at 3.71 Å)", "Mg1": "6 Mg at 3.03 Å and 6 Dy at 3.54 Å [icosahedron]", "Mg2": "6 Mg (2 at 2.94, 2 at 3.03 and 2 at 3.10 Å) and 6 Dy at 3.52 Å [icosahedron]"}, "lowest_mixture_of_other_formulas": [{"formula": "DyMg3", "space_group": "Fm-3m", "share_of_atoms": 0.667, "formation_energy_eV_per_atom": -0.094, "structure_is_from": "the Materials Project"}, {"formula": "DyMg", "space_group": "Pm-3m", "share_of_atoms": 0.333, "formation_energy_eV_per_atom": -0.1, "structure_is_from": "the Materials Project"}], "energy_above_that_mixture_meV_per_atom": 0}, "measured": ["Measured at an unlisted temperature: a = 6.020 Å and c = 9.760 Å (Krypiakewytsch and Evdokimenko, Zeitschrift für anorganische und allgemeine Chemie 355, 104, 1967; COD 1524760). The relaxed volume is 0.9% larger. In the measured cell, the relaxed fractional coordinates put every atom within 0.08 Å of its measured place.", "The measured magnetic order is ferromagnetic, at 2.4 K, by neutron diffraction, on a polycrystal (Loidl et al., Journal of Applied Physics, 1981). The calculation holds the 4f electrons of Dy in the core, and so leaves out their moments.", "The measured direction of the moments is in the basal plane, at 2.4 K, by neutron diffraction, on a polycrystal (Loidl et al., Journal of Applied Physics, 1981). The calculation holds the 4f electrons of Dy in the core, and so leaves out their moments.", "A real order can be non-collinear, or repeat over a longer distance than any of the few arrangements that are calculated.", "Measured: volume 25.53 Å³/atom (diffraction)."], "structure": {"cell": {"a": 6.037, "c": 9.792}, "sites": [["Dy", "4f", "1/3", "2/3", 0.0649], ["Mg", "2a", 0, 0, 0], ["Mg", "6h", 0.8291, 0.6582, 0.25]], "relaxed_in": "r²SCAN", "before_relaxation": {"source": "a measured one from the Crystallography Open Database", "space_group": "P6_3/mmc", "cell": {"a": 6.02, "c": 9.76}, "sites": [["Dy", "4f", "1/3", "2/3", 0.057], ["Mg", "2a", 0, 0, 0], ["Mg", "6h", 0.833, 0.666, 0.25]]}}, "notes_on_the_results": {"notes": ["Another structure of this formula, one from the Materials Project in space group Fd-3m, is level with the crystal, and has nearly the same volume.", "The relaxed crystal is itself among the listed phases, one from the Materials Project, and the Materials Project or the COD lists a sample in its space group.", "No lower state came from starting with parallel or opposed spins."]}, "run_times": {"relaxation_and_ground_state": ["Our DFT code, r²SCAN single point (12 atoms, 48 k-points, spin-polarised): 24 s on 4 vCPUs (AMD EPYC).", "Our DFT code, r²SCAN relaxation, 2 runs (12 atoms): 8 s (196 k-points, 5 steps) and 11 s (320 k-points, 4 steps) on 16 vCPUs (AMD EPYC).", "Our DFT code, r²SCAN single point, 11 runs (12 atoms): from 13 s (144 k-points, light settings) to 39 s (144 k-points, spin-polarised, light settings) on 4 vCPUs (AMD EPYC), summing to 4.8 min.", "Our DFT code, r²SCAN single point, 4 runs (24 atoms, 72 k-points, spin-polarised, light settings): 14 to 19 s each on 16 vCPUs (AMD EPYC), summing to 65 s.", "Our DFT code, r²SCAN single point with band energies (12 atoms, 196 k-points, bands at 88 k-points): 10 s on 16 vCPUs (AMD EPYC).", "Together these used 46 vCPU-minutes."]}}